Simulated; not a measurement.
{"formula": "YNiAl2", "space_group": "Cmcm", "property": "relaxed structure and ground state", "method": {"name": "r²SCAN", "program": "ABINIT 10.8.3", "in_general": "The crystal is relaxed with density functional theory in ABINIT, a plane-wave PAW code, using r²SCAN, a meta-GGA functional, with spin. DFT starts from a learned potential's guess (PET-MAD or PET-OMat) where that lies near the starting structure, and from the starting structure too where the guess goes far. A few collinear magnetic orders are tried wherever a moment survives, and the relaxation keeps the starting symmetry unless such an order lowers it. All this is at 0 K, for perfectly ordered crystals, without zero-point energy, spin–orbit coupling, a Hubbard U or long-range dispersion forces. ABINIT's PAW files are the JTH set, which was made with PBE."}, "values": {"volume_Å3_per_atom": 17.74, "density_g_per_cm3": 4.72, "formation_energy_eV_per_atom": -0.686, "band_gap_eV": 0.0, "magnetic_order": "none"}, "structure": {"cell": {"a": 4.028, "b": 10.309, "c": 6.837}, "sites": [["Y", "4c", 0, 0.0594, 0.25], ["Ni", "4c", 0, 0.7842, 0.25], ["Al", "8f", 0, 0.3386, 0.0554]], "relaxed_in": "r²SCAN", "starting_structure": "a calculated one from the Materials Project", "before_relaxation": {"space_group": "Cmcm", "cell": {"a": 4.018, "b": 10.292, "c": 6.85}, "sites": [["Y", "4c", 0, 0.0592, 0.25], ["Ni", "4c", 0, 0.7838, 0.25], ["Al", "8f", 0, 0.3381, 0.0557]]}}, "notes_on_the_results": {"notes": ["Relaxed YNiAl₂: space group Cmcm, 8 atoms in the primitive cell, 17.74 Å³ per atom, 4.72 g/cm³", "Neighbours: Y has 3 Ni (1 at 2.84 and 2 at 3.07 Å), 10 Al (4 at 3.09, 2 at 3.17 and 4 at 3.32 Å) and 2 Y at 3.63 Å. Ni has 6 Al (2 at 2.44 and 4 at 2.48 Å) and 3 Y (1 at 2.84 and 2 at 3.07 Å). Al has 3 Ni (1 at 2.44 and 2 at 2.48 Å), 3 Al (1 at 2.66 and 2 at 2.82 Å) and 5 Y (2 at 3.09, 1 at 3.17 and 2 at 3.32 Å).", "Formation energy: −0.686 eV per atom, from hcp Y (space group P6_3/mmc, ferromagnetic in r²SCAN, unlike the real metal; the moments lower it by about 40 meV per atom), ferromagnetic fcc Ni (space group Fm-3m) and fcc Al (space group Fm-3m).", "Magnetism: no moments. No lower state came from starting with parallel or opposed spins.", "Band gap (r²SCAN): none, so it is a metal. The density of states at the Fermi level, averaged over about 0.1 eV, is 0.38 per eV per atom."]}, "run_times": {"this_calculation": ["ABINIT, r²SCAN single point, 12 runs: from 98 s (8 atoms, 192 k-points, light settings) to 27 min (16 atoms, 96 k-points, spin-polarised, light settings) on 16 vCPUs, summing to 1.8 h.", "The learned potential PET-OMat, finite-difference Hessian to precondition DFT's relaxation, 2 runs (8 atoms): 10 to 11 s each on 4 vCPUs (AMD EPYC).", "ABINIT, r²SCAN relaxation, 2 runs (8 atoms): 5.4 min (320 k-points, 2 steps) and 6.6 min (144 k-points, 3 steps) on 16 vCPUs.", "ABINIT, r²SCAN single point with band energies (8 atoms, 320 k-points, bands at 166 k-points): 3.9 min on 16 vCPUs (Intel Xeon).", "Together these used 33 vCPU-hours."]}}